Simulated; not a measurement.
{"formula": "Pd6Sn2Te", "space_group": "P-62m", "property": "plasma frequency and Fermi velocity", "method": {"name": "r²SCAN", "program": "The DFT code and BoltzTraP2 26.3.1", "known_error": "In our tests on 28 metals, its plasma frequencies missed the measured ones by 13% in the median and were mostly too high, most of all in the magnets Fe and FeSn, at 1.7 and 2.6 times the measured."}, "notes": ["BoltzTraP2 interpolated the bands from 300 irreducible k-points. The sums over the Fermi surface are at 300 K, without spin–orbit coupling. The plasma frequency is Drude's, unscreened. All electrons are taken to have one mean free path λ, which isn't calculated. Correlations that make electrons heavier are left out."], "structure": {"cell": {"a": 7.463, "c": 3.233}, "sites": [["Pd", "3f", 0.2953, 0, 0], ["Pd", "3g", 0.6244, 0, 0.5], ["Sn", "2c", "1/3", "2/3", 0], ["Te", "1b", 0, 0, 0.5]], "relaxed_in": "r²SCAN", "starting_structure": "a calculated one from the Alexandria database"}, "values": {"plasma_frequency_eV": 4.83, "rms_fermi_velocity_1e5_m_per_s": 6.84, "resistivity_times_mean_free_path_1e-16_ohm_m2": 15.8, "lowest_plasma_frequency_eV": 4.53, "highest_plasma_frequency_eV": 4.97, "resistivity_times_mean_free_path_along_best_axis_1e-16_ohm_m2": 15.3, "resistivity_times_mean_free_path_along_worst_axis_1e-16_ohm_m2": 16.7}, "ground_state": {"method": "r²SCAN", "program": "dft", "energy_above_hull_meV_per_atom": 66, "magnetic_order": "none"}, "notes_on_the_results": {"notes": ["The plasma frequency is 4.97 eV in the ab plane and 4.53 along c, with a root mean square of 4.83. On their own k-mesh, these sums have 0.33 states per eV and atom at the Fermi level.", "The resistivity times λ is 15.3 × 10⁻¹⁶ Ω m² in the ab plane and 16.7 along c, with a harmonic mean of 15.8."]}, "run_times": {"this_property": ["r²SCAN single point with band energies, 2 runs (9 atoms, 324 k-points): 33 s (bands at 132 k-points) and 35 s (bands at 64 k-points) on 4 vCPUs (AMD EPYC).", "r²SCAN single point with band energies, 3 runs (9 atoms, 324 k-points): from 21 s (bands at 300 k-points) to 28 s (bands at 320 k-points) on 16 vCPUs (AMD EPYC), summing to 75 s.", "BoltzTraP2, band interpolation and Boltzmann transport, 3 runs (9 atoms, 5 bands): from 9 s (64 irreducible k-points) to 11 s (300 irreducible k-points) on 4 vCPUs (AMD EPYC), summing to 29 s.", "Together these used 26 vCPU-minutes."]}}